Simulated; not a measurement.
{"film": "amorphous In₂O₃", "guest": "Nb", "charge": "+5", "method": "Plane-wave PAW DFT in our DFT code, at Γ, in fixed periodic cells with one added atom of the guest. Many starts were proposed by a learned potential, and r²SCAN found every structure here, with a cutoff of 330 eV, coarse grids and a held total spin. Energies are single points at those structures, with a free spin and the program's search for lower electronic states, in r²SCAN, r²SCAN+rVV10 and PBEsol at 570 eV, and in HSE06 and DD-PBE0 at 510 eV. (The cutoffs are smooth, and the program's warnings quote their upper ends, 10% higher.) Another method may prefer another site, spin or path than r²SCAN's. DD-PBE0 is PBE0 with 1/ε∞ of exact exchange, here 0.23. A full shell with a wide gap was tested for a magnetic state only in r²SCAN. There is no spin–orbit coupling, and no thermal or zero-point term. A cell's highest filled and lowest empty Kohn–Sham levels are given where they lie at the guest, shifted for its images, which can put them outside the gap.", "cells": "The film is modelled by 6 periodic cells, with no surface, which were chosen from 8 for a low energy and a wide gap. First the learned potential PET-MAD-S 1.6 quenched them from the melt at a median rate of about 60 K/ps, with springs to keep hot anions from pairing. r²SCAN, in an earlier build of our DFT code, then aged each by keeping whichever of over 100 local disturbances lowered it, and r²SCAN+rVV10 relaxed it to zero stress. This record uses 2 of them.", "check_against_measurements": "This film and charge haven't been checked. In the method's main check, which it missed, singly charged ions' barriers in SiO₂ and As₂Se₃ were about a quarter too low. Six looser comparisons were from 56% too low to 31% too high, and four disputed or doubtful measurements were missed by factors of 2 to 9.", "known_errors": "Cells' barriers scatter by a median 21% of their mean. A missed chain leaves a barrier too high, and a missed site too low. Searched twice as hard from another seed, 11 barriers under 2.8 eV moved by a mean of 7% (37% at worst). Higher ones are usually too high: 11 moved by a mean of 12% (39% at worst), mostly downwards. The RPA, at r²SCAN's structures, differed from 113 full shells' barriers by a mean of 4%, and VASP's r²SCAN from 14 barriers by 1%. In cells four times as large, 9 barriers at charge +1 moved by a mean of 1.4%, and 3 other saddles weren't found again. Real films have rarer and deeper traps, and other defects, than a few small cells do.", "film_alone": {"atoms_in_a_cell": {"In": 42, "O": 63}, "density_g_per_cm3": 7.13, "r²SCAN_permittivity_at_Γ_as_a_median_of_three_cells": {"static": 15.25, "optical": 4.4}, "gap_at_Γ_eV": {"r²SCAN": 1.14, "r²SCAN+rVV10": 1.1, "PBEsol": 0.56, "HSE06": 2.1, "DD-PBE0": 2.64}}, "definitions": "A cell's barrier is the highest top on the lowest chain of hops found that takes the guest from its lowest site to a site at least 10 Å away, and counts from the lowest site. The search, in r²SCAN, pulled the guest from the low sites in many directions, ran elastic bands between some of them, converged the saddles that mattered, and relaxed to both sides of each. The other methods were run only at the first site and r²SCAN's one or two highest tops, so they can miss their own highest. It's that atom's own barrier, with no field and no other defect. The charge is the whole cell's, and the barrier has no correction for its images. The film's strain energy is that of its atoms as they stand, with the guest taken away, over the untouched film. Its lasting change compares the last site with the first, each emptied and relaxed. Two of the film's atoms count as bonded up to 0.33 Å over their covalent radii's sum, unless both are Si, Ge, B or P and they share two or more N, O or C neighbours. A bond is listed as broken or made only if their distance also changes by over 0.5 Å, and a metal's contacts with metals, Si or Ge aren't listed.", "this_charge's_mean_energy_over_the_stablest_at_mid-gap_eV": {"r²SCAN": 0.0, "HSE06": 0.0}, "mean_barrier_eV": {"r²SCAN+rVV10": 7.43, "PBEsol": 6.8, "HSE06": 7.24, "DD-PBE0": 7.27}, "methods_spread_percent_of_r²SCAN's": 8, "methods_agree_on_the_cells'_order": true, "rates": {"about": "log₁₀ of the rate a second of such a move, from each method's mean barrier, with an assumed prefactor of 10¹³ a second, no field, and the film and the charge unchanged. An error of 0.2 eV is 1.5 powers of ten at 400 °C.", "100 °C": {"r²SCAN": -87.2, "r²SCAN+rVV10": -87.3, "PBEsol": -78.8, "HSE06": -84.8, "DD-PBE0": -85.2, "r²SCAN's_slowest_and_fastest_cells": [-90.7, -83.7]}, "400 °C": {"r²SCAN": -42.6, "r²SCAN+rVV10": -42.6, "PBEsol": -37.9, "HSE06": -41.2, "DD-PBE0": -41.4, "r²SCAN's_slowest_and_fastest_cells": [-44.5, -40.6]}}, "by_cell": {"cell 1": {"search": "10 paths that a learned potential proposed, 669 pulls and 22 bands met 601 sites and 71 converged saddles, in 45,252 force calls, of which the last 10,146 gained little or nothing. It had gone on from a lower site that was found after it first ended.", "barrier_eV": {"r²SCAN+rVV10": 7.19, "PBEsol": 6.57, "HSE06": 6.89, "DD-PBE0": 6.94}, "r²SCAN": {"lowest_site": {"film's_bonds_changed": {"broken": {"In–O": 42}, "made": {"In–O": 38}}, "neighbours_Å": "O 1.87, O 1.90, O 1.95, O 2.01, O 2.16, O 2.18", "guest's_Bader_charge_e": 2.88, "cell's_moment_μB": 0, "film's_strain_energy_eV": 10.25, "atoms_within_3.6_Å_of_the_guest_xyz": "O -0.86 -1.66 0.05; O 1.71 -0.55 0.60; O -0.54 0.60 1.77; O 0.74 -0.39 -1.82; O -2.01 0.57 -0.55; O 0.41 2.00 -0.75; In -1.42 2.12 -1.86; In 2.78 -1.04 -1.26; In -1.00 2.65 1.94; In 2.10 -0.98 2.59; In -0.18 -3.28 -1.21; In -3.32 0.32 1.18"}, "highest_top": {"distance_from_the_lowest_site_Å": 6.9, "film's_bonds_changed_since_then": {"broken": {"In–O": 43}, "made": {"In–O": 43}}, "neighbours_Å": "O 1.86, O 1.91, O 1.97, O 1.98, O 2.05, O 2.81", "guest's_Bader_charge_e": 2.75, "cell's_moment_μB": 0, "film's_strain_energy_eV": 14.05, "atoms_within_3.6_Å_of_the_guest_xyz": "O 0.59 1.20 1.29; O -1.14 -1.11 1.06; O 1.80 -0.80 0.10; O -0.22 1.67 -1.04; O -0.42 -0.55 -1.93; O -2.27 1.58 0.52; In 1.80 2.18 -0.68; O 0.38 -2.80 -0.77; In -1.56 -2.26 -1.08; In -2.07 0.57 2.34; In 2.44 0.21 2.15; In 1.51 -0.85 -2.86; O 2.61 0.92 -2.18; O -3.24 -1.03 -1.00"}, "hops": [{"top_eV": 4.92, "top_is": "the highest point of a pull or a band, as no saddle converged", "neighbours_at_the_top_Å": "O 1.89, O 1.92, O 1.94, O 2.00, O 2.02, O 2.40", "next_site_eV": 0.0, "neighbours_there_Å": "O 1.87, O 1.89, O 1.94, O 2.01, O 2.17, O 2.18", "guest_moves_Å": 0.1, "film's_largest_move_Å": 3.2}, {"top_eV": 4.61, "neighbours_at_the_top_Å": "O 1.86, O 1.88, O 1.95, O 2.02, O 2.07, O 2.81", "next_site_eV": 2.57, "neighbours_there_Å": "O 1.93, O 1.96, O 1.98, O 2.08, O 2.19, O 2.28, O 2.30", "guest_moves_Å": 3.3, "film's_largest_move_Å": 3.0, "lesser_sites_passed": 3}, {"top_eV": 5.77, "top_is": "the highest point of a pull or a band, as no saddle converged", "neighbours_at_the_top_Å": "O 1.79, O 1.85, O 2.02, O 2.19, O 2.19, O 2.31, O 2.71", "next_site_eV": 3.21, "neighbours_there_Å": "O 1.77, O 1.89, O 1.93, O 2.02, O 2.06, O 2.87", "guest_moves_Å": 2.3, "film's_largest_move_Å": 1.5, "lesser_sites_passed": 3}, {"top_eV": 6.65, "top_is": "the highest point of a pull or a band, as no saddle converged", "neighbours_at_the_top_Å": "O 1.77, O 1.82, O 1.85, O 2.51, O 2.59", "next_site_eV": 2.63, "neighbours_there_Å": "O 1.81, O 1.90, O 1.99, O 2.07, O 2.09, O 2.26", "guest_moves_Å": 0.4, "film's_largest_move_Å": 1.2}, {"neighbours_at_the_top_Å": "O 1.86, O 1.91, O 1.97, O 1.98, O 2.05, O 2.81", "next_site_eV": 3.25, "neighbours_there_Å": "O 1.93, O 1.94, O 1.99, O 2.01, O 2.06, O 2.13", "guest_moves_Å": 6.0, "film's_largest_move_Å": 5.2, "lesser_sites_passed": 7}, {"top_eV": 6.0, "top_is": "the highest point of a pull or a band, as no saddle converged", "neighbours_at_the_top_Å": "O 1.89, O 1.90, O 1.91, O 1.95, O 2.09, O 2.50", "next_site_eV": 4.06, "neighbours_there_Å": "O 1.85, O 1.90, O 1.91, O 1.99, O 2.14, O 2.90", "guest_moves_Å": 4.2, "film's_largest_move_Å": 1.8, "lesser_sites_passed": 3}], "film's_bonds_changed_at_the_end": {"broken": {"In–O": 38}, "made": {"In–O": 36}}, "lasting_change_in_the_film_eV": -1.94}}, "cell 2": {"search": "150 pulls and 6 bands met 171 sites and 5 converged saddles, in 10,060 force calls, of which the last 5,569 gained little or nothing.", "barrier_eV": {"PBEsol": 7.02, "HSE06": 7.58, "DD-PBE0": 7.59}, "r²SCAN": {"lowest_site": {"film's_bonds_changed": {"broken": {"In–O": 13}, "made": {"In–O": 11}}, "neighbours_Å": "O 1.94, O 1.94, O 1.95, O 1.99, O 2.14, O 2.19", "guest's_Bader_charge_e": 2.86, "cell's_moment_μB": 0, "film's_strain_energy_eV": 9.52, "atoms_within_3.6_Å_of_the_guest_xyz": "O -1.05 1.57 0.43; O 1.36 0.37 1.34; O 1.11 1.15 -1.12; O -0.14 -1.05 -1.68; O -1.92 -0.93 0.16; O 0.47 -1.98 0.81; In -1.16 -2.68 -0.84; In 2.30 2.08 0.45; In 1.80 -1.06 2.78; In -0.62 -0.13 -3.43; O 2.42 -1.98 -1.69"}, "highest_top": {"distance_from_the_lowest_site_Å": 6.2, "film's_bonds_changed_since_then": {"broken": {"In–O": 26}, "made": {"In–O": 23}}, "neighbours_Å": "O 1.78, O 1.86, O 1.91, O 2.10, O 2.27", "guest's_Bader_charge_e": 2.7, "cell's_moment_μB": 0, "film's_strain_energy_eV": 14.46, "atoms_within_3.6_Å_of_the_guest_xyz": "O -0.11 1.74 -0.36; O -0.99 -0.60 1.46; O -1.18 -0.49 -1.42; O 2.00 0.44 0.45; O 1.36 -1.03 -1.50; In -2.42 -2.05 -0.61; O 2.32 -2.19 0.65; In -2.69 0.75 1.69; In 2.42 -0.80 2.16; In 0.93 -3.18 -0.69; In -0.74 -2.35 2.61"}, "hops": [{"top_eV": 5.58, "top_is": "the highest point of a pull or a band, as no saddle converged", "neighbours_at_the_top_Å": "O 1.86, O 1.90, O 1.94, O 2.21, O 2.46, O 2.69, O 2.81, O 2.85", "next_site_eV": 1.37, "neighbours_there_Å": "O 1.90, O 1.91, O 1.91, O 1.93, O 2.07", "guest_moves_Å": 1.1, "film's_largest_move_Å": 1.4}, {"top_eV": 5.67, "top_is": "the highest point of a pull or a band, as no saddle converged", "neighbours_at_the_top_Å": "O 1.81, O 1.94, O 1.94, O 2.00, O 2.15, O 2.65", "next_site_eV": 1.54, "neighbours_there_Å": "O 1.83, O 1.93, O 2.06, O 2.06, O 2.08, O 2.11", "guest_moves_Å": 1.1, "film's_largest_move_Å": 1.6, "lesser_sites_passed": 1}, {"top_is": "the highest point of a pull or a band, as no saddle converged", "neighbours_at_the_top_Å": "O 1.78, O 1.86, O 1.91, O 2.10, O 2.27", "next_site_eV": 4.53, "neighbours_there_Å": "O 1.80, O 1.84, O 1.85, O 1.94", "guest_moves_Å": 4.3, "film's_largest_move_Å": 2.4, "lesser_sites_passed": 2}, {"top_eV": 6.95, "top_is": "the highest point of a pull or a band, as no saddle converged", "neighbours_at_the_top_Å": "O 1.77, O 1.85, O 1.90, O 2.14, O 2.56", "next_site_eV": 3.08, "neighbours_there_Å": "O 1.82, O 1.89, O 1.92, O 2.04, O 2.05", "guest_moves_Å": 0.8, "film's_largest_move_Å": 1.7}, {"top_eV": 5.75, "top_is": "the highest point of a pull or a band, as no saddle converged", "neighbours_at_the_top_Å": "O 1.83, O 1.88, O 1.90, O 2.04, O 2.11", "next_site_eV": 2.54, "neighbours_there_Å": "O 1.83, O 1.93, O 1.94, O 1.96, O 2.02, O 2.86", "guest_moves_Å": 1.6, "film's_largest_move_Å": 1.7, "lesser_sites_passed": 1}, {"top_eV": 5.52, "neighbours_at_the_top_Å": "O 1.80, O 1.84, O 1.90, O 1.94, O 2.81", "next_site_eV": 5.26, "neighbours_there_Å": "O 1.81, O 1.89, O 1.91, O 2.07, O 2.14, O 2.57", "guest_moves_Å": 2.8, "film's_largest_move_Å": 1.3, "lesser_sites_passed": 3}], "film's_bonds_changed_at_the_end": {"broken": {"In–O": 44}, "made": {"In–O": 40}}, "lasting_change_in_the_film_eV": 1.24}}}, "doubts": ["Some of these results are doubtful; see the notes after them."], "notes_on_the_results": {"doubts": ["The highest top in cell 2 is the highest point of a pull or a band, as no saddle converged, so it's rough, and more often too high than too low."]}, "run_times": ["further relaxations at one charge, in r²SCAN at the searches' cutoff, in our DFT code, 2 runs (106 atoms): 90 to 92 s each on one H100.", "a stretch of the search for hops, in r²SCAN at the searches' cutoff, in our DFT code, 7 runs (106 atoms): 340 to 1,947 s each on one H100.", "searches for saddles and their ends with a learned potential, and not DFT, 6 runs (106 atoms): 727 to 881 s each on one shared H100.", "relaxations of the film with the guest taken out, in r²SCAN at the searches' cutoff, in our DFT code, 3 runs (105 atoms): 404 to 733 s each on 4 vCPUs (AMD EPYC 9755).", "single points in r²SCAN, with the search for lower states, in our DFT code, 9 runs (105 to 106 atoms): 104 to 1,392 s each on 8 vCPUs (AMD EPYC 9755).", "saddles from proposed paths, in r²SCAN at the searches' cutoff, in our DFT code (106 atoms): 246 s on one H100.", "single points in r²SCAN, then r²SCAN+rVV10, then PBEsol, with the search for lower states, in our DFT code, 4 runs (106 atoms): 204 to 274 s each on 8 vCPUs (AMD EPYC 9755).", "single points in HSE06, then DD-PBE0, with the search for lower states, in our DFT code, 4 runs (106 atoms): 28 to 45 s each on one H100."]}